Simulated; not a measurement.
{"formula": "Ti2NiPt2CuAl2", "space_group": "P-4m2", "property": "magnetic moments under pressure", "method": {"name": "r²SCAN, from cells of slightly less and more volume with the shape and atoms relaxed, at 0 K", "program": "dft", "known_error": "In our tests of r²SCAN on three strongly magnetic metals, the net moment's fall with pressure was within 12% of the measured one in two of them, but three times too small in YFe₂, and in 29 crystals whose d ln m/d ln V was 1 or more, another meta-GGA found no magnetic order in half, and typically differed by a factor of two in the rest."}, "notes": ["The values leave out spin–orbit coupling."], "caution": "The crystal's structure or ground state is in some doubt; see the notes after the results.", "structure": {"cell": {"a": 4.334, "c": 6.008}, "sites": [["Ti", "2g", 0, 0.5, 0.245], ["Ni", "1a", 0, 0, 0], ["Pt", "1b", 0.5, 0.5, 0], ["Pt", "1d", 0, 0, 0.5], ["Cu", "1c", 0.5, 0.5, 0.5], ["Al", "2g", 0, 0.5, 0.7506]], "relaxed_in": "r²SCAN", "starting_structure": "a calculated one from the Open Quantum Materials Database"}, "values": {"log_moment_slope_with_log_volume": 6.71, "hydrostatic_bulk_modulus_GPa": 185}, "ground_state": {"method": "r²SCAN", "program": "dft", "energy_above_hull_meV_per_atom": 9, "magnetic_order": "antiferromagnetic", "kind_of_order_is_decided_in_this_method": false}, "notes_on_the_results": {"notes": ["With 2% less and more volume (steps of 0.02 in ln V), and the shape and atoms relaxed, in the same magnetic order, the pressure changes by +3.86 and −3.53 GPa, which is a bulk modulus of 185 GPa. Each 1% of volume changes a by 0.37% and c by 0.26%.", "The integral of the spin density's size, which is 0.08 μB per atom, changes by −14.76% when squeezed and by +12.08% when stretched, so d ln m/d ln V is 6.71.", "The remaining notes are on the crystal's structure and ground state.", "The magnetic order is undecided, since the lowest states are too close to rank with confidence. Only some starts reach its moments, and DFT often gives such a metal moments that the real one lacks, so this one's may not be real."]}, "run_times": {"this_property": ["r²SCAN relaxation in a fixed cell, 7 runs (16 atoms, 384 k-points, spin-polarised): from 39 s (1 step) to 62 s (3 steps) on 16 vCPUs (AMD EPYC), summing to 5.8 min."]}}